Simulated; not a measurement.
{"formula": "Ba2AuN", "space_group": "R-3m", "property": "large polarons", "method": {"name": "r²SCAN+rVV10, by Fröhlich's model and Feynman's solution of it, from the band masses, the Born charges and the vibrations at Γ, with the response to a field in r²SCAN", "program": "dft", "known_error": "In our tests on six simple semiconductors and halides, the electrons' coupling lay within 20% of the value that follows from measurements in five (listed by Devreese, arXiv:cond-mat/0004497) and was half of it in CuCl (whose measured phonon we took from memory), and holes, edges of d or f bands and compounds of Pb, Bi or Po weren't tested."}, "notes": ["Spin–orbit coupling is left out. Where an edge is made of the levels of Au, other than s levels, it can change that carrier's mass severalfold, and the other values change with the mass.", "Masses are in electron masses, at the polar phonons' energy from each band edge, and α is the Fröhlich coupling. The model leaves out short-range forces, which can trap a carrier whatever its α.", "Here k is in the reciprocal vectors of the cell that is given."], "caution": "Some of these results are doubtful; see the notes after them.", "values": {"electron_frohlich_coupling": 0.577, "electron_polaron_binding_meV": 20, "electron_polaron_mass_m_e": 0.27, "hole_frohlich_coupling": null, "hole_polaron_binding_meV": null, "hole_polaron_mass_m_e": null, "mean_longitudinal_polar_phonon_meV": 34}, "structure": {"cell": {"a": 4.027, "c": 23.524}, "sites": [["Ba", "6c", 0, 0, 0.23], ["Au", "3a", 0, 0, 0], ["N", "3b", 0, 0, 0.5]], "relaxed_in": "r²SCAN+rVV10", "starting_structure": "a calculated one from the Alexandria database"}, "ground_state": {"method": "r²SCAN+rVV10", "program": "dft", "energy_above_hull_meV_per_atom": 39, "magnetic_order": "none"}, "notes_on_the_results": {"notes": ["ε∞ is 11.23 and ε₀ is 30.4, and 1/ε∞ − 1/ε₀, as a mean over directions, is 0.0545. The longitudinal polar modes that screen most lie between 27 and 47 meV.", "Electrons, at the zone-boundary point k = (0.5, 0, 0.5): the conductivity mass is 0.24, and α uses ⟨√m⟩² = 0.27. Summed over the polar modes, α is 0.58, and with a mean phonon of 34 meV the length √(ħ/2mω) is 20.3 Å. The polaron is bound by 19.7 meV, and its mass is 0.27. With the band's anisotropy, the coupling is taken to add to the polaron's mass as α = 0.67 would in a round band. By direction and band, the masses run from about 0.13 to 0.56 or more, so one mass stands for them only roughly.", "Holes, at a point near k = (0.27, 0.27, 1.5): the conductivity mass is 0.53, and α uses ⟨√m⟩² = 0.55. Summed over the polar modes, α is 0.83, and with a mean phonon of 34 meV the length √(ħ/2mω) is 14.3 Å. The polaron is bound by 28.4 meV, and its mass is 0.61. None of these numbers for the holes counts as a value, since in r²SCAN+rVV10 another valley at the zone-boundary point k = (0.5, 0, 0.5), or a flat stretch of the band, lies within 0.05 eV of their edge, and the model leaves that out.", "With so narrow a calculated gap, ε∞ and a light band's mass can be far off, and the polarons' values with them.", "The remaining notes are on the crystal's structure and ground state.", "At its size, the gap in r²SCAN+rVV10 is typically 20 to 40% too narrow, by our tests, and can be under half the real one."]}, "run_times": {"this_property": ["r²SCAN+rVV10 finite-difference Γ-point phonons with their ground state (4 atoms, 392 k-points): 23 s on 16 vCPUs (AMD EPYC).", "r²SCAN DFPT permittivity and Born charges with their ground state (4 atoms, 392 k-points, 2,646-point k-mesh for the density and further k-points of its own for the field's response): 24 s on 16 vCPUs (AMD EPYC).", "r²SCAN+rVV10 single point with band energies, 6 runs (4 atoms, 242 k-points): from 5 s (bands at 19 k-points) to 12 s (bands at 197 k-points) on 4 vCPUs (AMD EPYC), summing to 45 s.", "Together these used 16 vCPU-minutes."]}}